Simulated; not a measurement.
{"formula": "Mg5In4Sn2", "space_group": "Pbam", "property": "relaxed structure and formation energy", "method": {"name": "r²SCAN", "program": "dft", "known_error": "On alloys and other crystals with few anions or none in our tests, it missed measured formation enthalpies by 0.05 eV per atom and volumes by 1.5% on average. Its competing phases and elements may have used any of our builds. Put on one zero, their energies agreed within 0.13 meV per atom in nine of ten, but about one magnetic run in fifty ended in another state."}, "notes": ["A learned potential took the relaxation's first steps, and DFT finished it. No distortion of lower symmetry was looked for, except any that an order of spins or orbitals brings, so the crystal may be unstable against one.", "The values with spin–orbit coupling rest on a further run, with no atom moved. All the others leave it out.", "The hull is built from a list of measured and predicted phases of these elements, in the same method. Most of those were relaxed by a learned potential and then loosely by DFT, which in a few left the potential's cell as it was.", "The states at the Fermi level are averaged over about 0.1 eV.", "A label such as Mg1 counts that element's sites, in the structure's order.", "The formation energy is relative to hcp Mg, tetragonal In and grey Sn.", "Our list of phases has no other structure of this formula, so none was compared.", "r²SCAN puts grey tin, the reference for Sn, about 0.1 eV per atom too far below white tin, the metal (against the real difference in Mehl et al., arXiv:2010.07168). So a metal's formation energy can be about 0.1 eV too high for each Sn atom, as our fit to measured intermetallics also finds, with a wide scatter. That changes its energy above the hull only where elemental Sn is a competing phase."], "values": {"formation_energy_eV_per_atom": -0.086, "energy_above_hull_meV_per_atom": 87, "cohesive_energy_eV_per_atom": 2.33, "band_gap_eV": 0.0, "states_at_fermi_level_per_eV_per_atom": 0.38, "unenhanced_sommerfeld_coefficient_mJ_per_K2_per_mol_of_atoms": 0.89, "density_g_per_cm3": 5.16, "volume_Å3_per_atom": 23.96, "magnetic_order": "none", "formation_energy_with_spin_orbit_eV_per_atom": -0.088, "band_gap_with_spin_orbit_eV": 0.0, "states_at_fermi_level_with_spin_orbit_per_eV_per_atom": 0.38, "dimensions_of_bonding": 3, "is_polar": false, "nearest_neighbours_Å": {"In–Sn": 3.03, "Mg–Sn": 3.04, "Mg–In": 3.1}, "neighbours": {"Mg1": "8 In (4 at 3.10 and 4 at 3.16 Å) and 4 Mg (2 at 3.19 and 2 at 3.45 Å) [cuboctahedron]", "Mg2": "2 Sn at 3.04 Å, 6 In (2 at 3.11, 2 at 3.12 and 2 at 3.21 Å) and 3 Mg (1 at 3.19, 1 at 3.27 and 1 at 3.31 Å)", "Mg3": "4 Sn (2 at 3.13 and 2 at 3.18 Å), 4 In (2 at 3.21 and 2 at 3.32 Å) and 2 Mg at 3.31 and 3.45 Å", "In1": "2 Sn at 3.03 and 3.06 Å, 6 Mg (2 at 3.10, 2 at 3.12 and 2 at 3.21 Å) and 2 In at 3.13 and 3.20 Å", "In2": "8 Mg at 3.11 to 3.32 Å, 3 In (1 at 3.13, 1 at 3.18 and 1 at 3.20 Å) and 1 Sn at 3.13 Å [cuboctahedron]", "Sn": "3 In (1 at 3.03, 1 at 3.06 and 1 at 3.13 Å) and 6 Mg (2 at 3.04, 2 at 3.13 and 2 at 3.18 Å)"}, "shortest_distances_of_other_pairs_Å": {"Sn–Sn": 3.84}, "lowest_mixture_of_other_formulas": [{"formula": "Mg2Sn", "space_group": "Fm-3m", "share_of_atoms": 0.545, "formation_energy_eV_per_atom": -0.26, "structure_is_from": "the Materials Project"}, {"formula": "Mg2In5", "space_group": "P4/mbm", "share_of_atoms": 0.318, "formation_energy_eV_per_atom": -0.096, "structure_is_by_analogy": true}, {"formula": "In", "share_of_atoms": 0.136}], "energy_above_that_mixture_meV_per_atom": 87}, "structure": {"cell": {"a": 7.077, "b": 17.01, "c": 4.378}, "sites": [["Mg", "2a", 0, 0, 0], ["Mg", "4g", 0.0996, 0.4133, 0], ["Mg", "4g", 0.1974, 0.1855, 0], ["In", "4h", 0.0984, 0.8776, 0.5], ["In", "4h", 0.1967, 0.5454, 0.5], ["Sn", "4h", 0.0191, 0.2938, 0.5]], "relaxed_in": "r²SCAN", "before_relaxation": {"source": "a calculated one from the Alexandria database", "space_group": "Pbam", "cell": {"a": 7.097, "b": 17.54, "c": 4.346}, "sites": [["Mg", "2a", 0, 0, 0], ["Mg", "4g", 0.1003, 0.413, 0], ["Mg", "4g", 0.1995, 0.1861, 0], ["In", "4h", 0.0968, 0.8775, 0.5], ["In", "4h", 0.1969, 0.545, 0.5], ["Sn", "4h", 0.0172, 0.2921, 0.5]]}}, "notes_on_the_results": {"notes": ["No moments survive from a start with parallel spins."]}, "run_times": {"relaxation_and_ground_state": ["The learned potential PET-MAD, first guess at the structure, which DFT may not use (22 atoms): 16 s on 4 vCPUs (AMD EPYC).", "r²SCAN single point (22 atoms, 16 k-points, spin-polarised): 39 s on 4 vCPUs (Intel Xeon).", "r²SCAN single point, 3 runs (22 atoms): from 16 s (160 k-points) to 34 s (80 k-points, spin-polarised, light settings) on 16 vCPUs (Intel Xeon), summing to 71 s.", "r²SCAN relaxation (22 atoms, 84 k-points, 5 steps): 70 s on 16 vCPUs (Intel Xeon).", "r²SCAN single point with band energies (22 atoms, 100 k-points, bands at 114 k-points): 41 s on 16 vCPUs (Intel Xeon).", "r²SCAN single point with density of states (22 atoms, 32 k-points, 256-point k-mesh for the density of states): 33 s on 16 vCPUs (Intel Xeon).", "r²SCAN+SOC single point with density of states (22 atoms, 32 k-points, 256-point k-mesh for the density of states): 73 s on 16 vCPUs (Intel Xeon).", "Together these used 80 vCPU-minutes."]}}